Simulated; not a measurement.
{"formula": "HgP2", "space_group": "Pna2_1", "property": "refractive index and optical absorption", "method": {"name": "r²SCAN by independent particles, moved to HSE06's gap, without excitons, local fields, phonons or spin–orbit coupling", "program": "dft", "known_error": "In our tests on 54 crystals with direct gaps over 1.2 eV, it missed the refractive index measured below the gap by 3% on average, while Abbe numbers were about a quarter too high, and absorption near the edge was often only half the measured."}, "notes": ["If p, d or f levels of Hg form a band edge, spin–orbit coupling mixes them, which can shrink the spread between polarisations.", "The onsets share the error of HSE06's gap. In our tests on 150 semiconductors to which it gave 1 to 4 eV, HSE06 missed the measured gap by 0.3 eV on average, and was up to about 1 eV too narrow in ionic ones.", "Coordinates of k are in the reciprocal axes of the conventional cell.", "The remaining notes are on the crystal's structure and ground state.", "The gap in r²SCAN is typically 20 to 30% too narrow, by our tests."], "caution": "Some of these results are doubtful; see the notes after them.", "values": {"refractive_index_at_long_wavelengths": 3.28, "electronic_permittivity": 10.8, "refractive_index_at_589_nm": 4.15, "refractive_index_at_589_nm_by_polarisation": {"along a": 4.26, "along b": 4.15, "along c": 4.04}, "birefringence_at_long_wavelengths": 0.035, "birefringence_at_589_nm": 0.215, "abbe_number": null, "onset_of_direct_absorption_at_1_per_μm_eV": 2.13, "onset_above_band_gap_eV": 0.21, "onset_of_direct_absorption_at_10_per_μm_eV": 2.32, "direct_absorption_at_589_nm_per_μm": 0.78, "efficiency_of_an_ideal_solar_cell_0.5_μm_thick_by_direct_absorption_percent": 18.3}, "structure": {"cell": {"a": 9.865, "b": 5.447, "c": 5.154}, "sites": [["Hg", "4a", 0.1585, 0.1096, 0], ["P", "4a", 0.0082, 0.7292, 0.1547], ["P", "4a", 0.1194, 0.4372, 0.3493]], "relaxed_in": "r²SCAN", "starting_structure": "a calculated one from the Open Quantum Materials Database"}, "ground_state": {"method": "r²SCAN", "program": "dft", "energy_above_hull_meV_per_atom": 0, "magnetic_order": "none"}, "notes_on_the_results": {"notes": ["Every transition is moved up by 0.47 eV, which makes the least direct gap 2.04 eV, as in HSE06. The band gap in HSE06 is 1.92 eV, and without phonons nothing is absorbed between the two.", "The transition across r²SCAN's least direct gap, at a point near k = (0.5, 0.5, 0.47), is allowed: its Kane energy 2|p|²/m is 2.3 eV, as a mean over polarisations (7.0 along a, 0.00 along b and 0.00 along c). That is summed over the 2 transitions within about 0.03 eV of the lowest. Another strong transition lies only 0.07 eV higher, and isn't counted.", "Some polarisation reaches 1 per μm at 2.06 eV, and at 2.21 eV all of them do, a spread of 0.15 eV. By axis, it is first reached at 2.06 eV along a, 2.21 eV along b and 2.21 eV along c.", "Up to 9 eV, the mean ε₂, smoothed, has peaks of 14 at 3.0 eV and 15 at 4.4 eV.", "Light of 589 nm lies above the direct gap, so the index there is the real part of a complex one, which we haven't tested and which can change fast with the wavelength. The mean index rises by 0.7473 from 656 to 486 nm, for an Abbe number of 4.2, which doesn't count, since the crystal absorbs at or near those wavelengths.", "Sunlight (AM1.5G) offers 16.5 mA/cm² above the band gap of 1.92 eV, of which a film 500 nm thick on a mirror, with no reflection at its front, absorbs 12.3. With only the radiative loss of a perfect absorber with that gap, a film's efficiency would be 18.3%."]}, "run_times": {"this_property": ["HSE06 single point with band energies (12 atoms, 64 k-points, bands at 4 k-points): 3.6 min on 16 vCPUs (Intel Xeon).", "r²SCAN single point with independent-particle optics, 2 runs (12 atoms, 64 k-points): 20 s (1 k-point for the optics, 21 empty bands) and 4.2 min (52 empty bands) on 4 vCPUs (AMD EPYC).", "Together these used 76 vCPU-minutes."]}}